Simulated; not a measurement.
{"formula": "La6RuRhIr2", "space_group": "R3", "property": "Mössbauer parameters", "of": {"nucleus": "193Ir"}, "method": {"name": "r²SCAN", "program": "dft", "known_error": "These runs use's own PAW data, which differ from the ground state's."}, "notes": ["Spin–orbit coupling is left out, which can move the gradients at and beside Ir. In our tests it moved some heavy elements' by next to nothing, and Bi's in Bi₂Se₃ by over half."], "values": {"sites": {"Ir1": {"isomer_shift_mm_per_s": 3.36, "quadrupole_splitting_mm_per_s": -2.6, "Vzz_1e21_V_per_m2": -16.9, "asymmetry": 0, "Vzz_axis": "along c (towards a neighbouring Rh)"}, "Ir2": {"isomer_shift_mm_per_s": 3.24, "quadrupole_splitting_mm_per_s": -2.66, "Vzz_1e21_V_per_m2": -17.3, "asymmetry": 0, "Vzz_axis": "along c (towards a neighbouring Ru)"}}, "mean_isomer_shift_mm_per_s": 3.3}, "structure": {"cell": {"a": 7.222, "c": 19.573}, "sites": [["La", "9b", -0.0029, 0.6621, 0], ["La", "9b", -0.0003, 0.33, 0.5015], ["Ru", "3a", 0, 0, 0.5882], ["Rh", "3a", 0, 0, 0.0863], ["Ir", "3a", 0, 0, 0.2483], ["Ir", "3a", 0, 0, 0.7503]], "relaxed_in": "r²SCAN", "starting_structure": "a calculated one from the Alexandria database"}, "ground_state": {"method": "r²SCAN", "program": "dft", "energy_above_hull_meV_per_atom": 36, "magnetic_order": "none"}, "notes_on_the_results": {"notes": ["The parameters are for atoms at rest. Velocities are for the γ ray of 73 keV. The splitting has the sign of eQVzz, for the ground level's tabulated quadrupole moment Q of +751 mb (Stone, IAEA, INDC(NDS)-0833, 2021). A site's number counts its element's sites in the structure's order.", "By Löwdin's projections in the DFT code, Ir1's d orbitals hold 8.14 electrons, and dxy + dx²−y² − (dxz + dyz)/2 − dz² is +0.03, with z along the axis of Vzz; Ir2's d orbitals hold 8.14 electrons, and dxy + dx²−y² − (dxz + dyz)/2 − dz² is +0.05, with z along the axis of Vzz. These counts move charge from anions to cations, so they compare only between sites with like neighbours, and to about 0.03 electron. A positive imbalance makes Vzz more positive, but uneven p orbitals, which aren't counted, often outweigh it.", "The isomer shift is against Ir metal, from the density at the nucleus by a straight line that is fitted to the measured shifts of 7 sites. So few sites make the known error itself unsure, and five of them are complex ions, which we calculated in salts of our own choice."]}, "run_times": {"this_property": ["r²SCAN single point with electric field gradients (10 atoms, 12×12×12 k-mesh): 2.9 min on 16 vCPUs (Intel Xeon).", "r²SCAN single point with electric field gradients on a coarser k-mesh as a check (10 atoms, 9×9×9 k-mesh): 2.7 min on 4 vCPUs (Intel Xeon).", "r²SCAN single point (10 atoms, 7×7×7 k-mesh): 25 s on 16 vCPUs (AMD EPYC).", "Together these used 64 vCPU-minutes."]}}